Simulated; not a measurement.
{"formula": "MgMn4O8", "space_group": "C2/m", "property": "effective masses", "method": {"name": "r²SCAN+U without spin–orbit coupling or phonons, as the bare bands' conductivity masses, averaged over each edge's carriers at 300 K", "program": "The DFT code and BoltzTraP2 26.3.1"}, "notes": ["A carrier's mass is the harmonic mean over directions.", "The distance to the next band is the least at one k-point, among the states within 0.1 eV of the edge.", "The moments are held in their order, which a real crystal may have lost at 300 K. Another order, even of nearly the same energy, can halve or double a heavy mass.", "These masses can depend strongly on the U, and with the same U two codes differed by a quarter in one of our tests. Real carriers in such a crystal may hop as small polarons, which are left out.", "The remaining notes are on the crystal's structure and ground state.", "In our tests on oxides, the gap in r²SCAN with a U missed measured ones by 0.5 eV on average, and was about as often too wide as too narrow.", "r²SCAN+U can choose the wrong magnetic order, or give one to a crystal that really has none."], "caution": "Some of these results are doubtful; see the notes after them.", "values": {"electron_mass_mₑ": 2.4, "electron_masses_by_direction_mₑ": {"at 7° from c": 1.0, "at 7° from the normal to the bc plane": 5.8, "along b": 8.2}, "electron_density_of_states_mass_mₑ": 3.8, "effective_density_of_conduction_states_at_300_K_per_cm3": 1.8e+20, "distance_to_the_next_conduction_band_of_its_spin_eV": 0.38, "hole_mass_mₑ": 3.3, "hole_masses_by_direction_mₑ": {"at 12° from the normal to the ab plane": 1.6, "along b": 3.9, "at 12° from a": 40}, "hole_density_of_states_mass_mₑ": 3.5, "effective_density_of_valence_states_at_300_K_per_cm3": 1.7e+20, "distance_to_the_next_valence_band_of_its_spin_eV": 0.15}, "structure": {"cell": {"a": 9.758, "b": 5.597, "c": 6.263, "beta": 128.46}, "sites": [["Mg", "2a", 0, 0, 0], ["Mn", "4f", 0.25, 0.25, 0.5], ["Mn", "4i", 0.3137, 0, 0.0682], ["O", "4i", 0.0904, 0, 0.3779], ["O", "4i", 0.4149, 0, 0.6358], ["O", "8j", 0.2045, 0.2359, 0.1483]], "relaxed_in": "r²SCAN+U (U = 1.7 eV on Mn)", "starting_structure": "a calculated one from the Materials Project"}, "ground_state": {"method": "r²SCAN+U", "program": "dft", "energy_above_hull_meV_per_atom": 64, "magnetic_order": "antiferromagnetic"}, "notes_on_the_results": {"notes": ["The gap of these bands, 1.30 eV, is well under HSE06's, 2.56, but HSE06 can overstate the gaps of such compounds, so either may be the nearer.", "The magnetic cell is twice as large as the crystal's primitive cell. That folds the bands, so the next band can be the same one, brought from another wavevector.", "The remaining notes are on the crystal's structure and ground state.", "Another structure of this formula, one from the Materials Project in space group R-3m, lies 13 meV per atom below the crystal."], "on_the_method": {"known_error": "We have no test on magnets or on bands as narrow as its holes', whose masses depend strongly on the functional and the U, and whose real carriers often hop as small polarons."}}, "run_times": {"this_property": ["r²SCAN+U single point with band energies, 5 runs (26 atoms, 147 k-points, spin-polarised): from 38 s (bands at 69 k-points) to 2.4 min (bands at 297 k-points) on 16 vCPUs (Intel Xeon), summing to 8.5 min.", "BoltzTraP2, band interpolation and Boltzmann transport (26 atoms, 12 bands, 490 irreducible k-points): 9 s on 4 vCPUs (AMD EPYC).", "Together these used 2.3 vCPU-hours."]}}